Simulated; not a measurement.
{"formula": "La3YS4", "space_group": "Cmmm", "property": "relaxed structure and formation energy", "method": {"name": "r²SCAN", "program": "dft", "known_error": "On compounds other than oxides and halides in our tests, it missed measured formation enthalpies by 0.06 eV per atom and volumes by 1.6% on average. Its competing phases and elements may have used any of our builds. Put on one zero, their energies agreed within 0.13 meV per atom in nine of ten, but about one magnetic run in fifty ended in another state."}, "notes": ["A learned potential took the relaxation's first steps, and DFT finished it. No distortion of lower symmetry was looked for, except any that an order of spins or orbitals brings, so the crystal may be unstable against one.", "The hull is built from a list of measured and predicted phases of these elements, in the same method. Most of those were relaxed by a learned potential and then loosely by DFT, which in a few left the potential's cell as it was.", "In our tests the cohesive energies of 22 transition metals missed by 0.4 eV per atom on average, and a compound carries its elements' errors in proportion.", "The states at the Fermi level are averaged over about 0.1 eV.", "A label such as La1 counts that element's sites, in the structure's order.", "The formation energy is relative to double hcp La, hcp Y (ferromagnetic in r²SCAN, unlike the real metal; the moments lower that metal by about 40 meV per Y atom) and orthorhombic S₈."], "structure": {"cell": {"a": 8.224, "b": 11.607, "c": 4.093}, "sites": [["La", "2a", 0, 0, 0], ["La", "4f", 0.25, 0.25, 0.5], ["Y", "2b", 0.5, 0, 0], ["S", "4h", 0.2655, 0, 0.5], ["S", "4i", 0, 0.258, 0]], "relaxed_in": "r²SCAN", "before_relaxation": {"source": "a calculated one from the Alexandria database", "space_group": "Cmmm", "cell": {"a": 8.248, "b": 11.6, "c": 4.071}, "sites": [["La", "2a", 0, 0, 0], ["La", "4f", 0.25, 0.25, 0.5], ["Y", "2b", 0.5, 0, 0], ["S", "4h", 0.2636, 0, 0.5], ["S", "4i", 0, 0.257, 0]]}}, "values": {"formation_energy_eV_per_atom": -2.383, "energy_above_hull_meV_per_atom": 11, "cohesive_energy_eV_per_atom": 5.85, "band_gap_eV": 0.0, "states_at_fermi_level_per_eV_per_atom": 0.54, "unenhanced_sommerfeld_coefficient_mJ_per_K2_per_mol_of_atoms": 1.27, "density_g_per_cm3": 5.39, "volume_Å3_per_atom": 24.42, "magnetic_order": "none", "dimensions_of_bonding": 3, "is_polar": false, "nearest_neighbours_Å": {"Y–S": 2.81, "La–S": 2.9}, "neighbours": {"La1": "6 S at 2.99 Å [LaS₆ octahedron, angles 86 to 94°]", "La2": "6 S at 2.90 Å [LaS₆ octahedron, angles 86 to 94°]", "Y": "6 S at 2.81 Å [YS₆ octahedron, angles 87 to 93°]", "S1": "2 Y at 2.81 Å and 4 La (2 at 2.90 and 2 at 2.99 Å)", "S2": "1 Y at 2.81 Å and 5 La (4 at 2.90 and 1 at 2.99 Å)"}, "lowest_mixture_of_other_formulas": [{"formula": "LaS", "space_group": "Fm-3m", "share_of_atoms": 0.5, "formation_energy_eV_per_atom": -2.435, "structure_is_from": "the Materials Project"}, {"formula": "LaYS2", "space_group": "R-3m", "share_of_atoms": 0.5, "formation_energy_eV_per_atom": -2.354, "structure_is_by_analogy": true}], "energy_above_that_mixture_meV_per_atom": 11}, "notes_on_the_results": {"notes": ["Through its 6 S, La1 shares edges with 10 La and 2 Y, and corners with 6 Y. Through its 6 S, La2 shares edges with 8 La and 4 Y, and corners with 6 La (La–S–La 175 to 176°). Through its 6 S, Y shares edges with 10 La and 2 Y, and corners with 6 La.", "Another structure of this formula, one built by analogy with a form of Sm₃YS₄, in space group C2/m, lies 4 meV per atom below the crystal, which counts as a tie, and has nearly the same volume.", "No lower state came from starting with parallel or opposed spins."]}, "run_times": {"relaxation_and_ground_state": ["The learned potential PET-MAD, first guess at the structure, which DFT may not use (8 atoms): 16 s on 4 vCPUs (AMD EPYC).", "r²SCAN single point, 9 runs (8 atoms): from 10 s (180 k-points, light settings) to 19 s (180 k-points, spin-polarised, light settings) on 4 vCPUs (AMD EPYC), summing to 2.2 min.", "r²SCAN single point, 3 runs (16 atoms, 108 k-points, spin-polarised, light settings): 14 to 17 s each on 16 vCPUs (AMD EPYC), summing to 45 s.", "r²SCAN relaxation (8 atoms, 224 k-points, 4 steps): 9 s on 16 vCPUs (AMD EPYC).", "r²SCAN single point with band energies (8 atoms, 240 k-points, bands at 185 k-points): 10 s on 16 vCPUs (AMD EPYC).", "Together these used 27 vCPU-minutes."]}}